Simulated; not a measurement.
{"fragment": "H", "formula": "H", "covered_by": "Cl*, 10 in the cell, or 9.0 a nm²", "face": "Mo(321)", "about": "Part of a network of reactions for the thermal atomic layer deposition of Mo on itself. The slab was cut from the crystal at rev-vdW-DF2's lattice (a = 3.149 Å), and is 8.2 Å thick, with its lowest 45% of atoms held. It has narrow (110) terraces, between close-packed steps. In rev-vdW-DF2's tests of this slab with Cl, CO and an adatom, a finer k-mesh than the energies' moved an energy of adsorption by up to 0.02 eV (0.9%), a wider cell (where the site was the same) by 0.010 eV (0.5%), and more held layers by 0.007 eV (0.4%), where the percentages are of those energies' mean size.", "method": "Plane-wave PAW DFT in our DFT code. rev-vdW-DF2 made the structures and vibrations, from starts that learned potentials proposed, and r²SCAN+rVV10, optB88-vdW and RPBE are single points on those structures. optB88-vdW is close kin to rev-vdW-DF2, so their agreement shows little. RPBE has no dispersion, so it binds large fragments too weakly, to the slab and to each other. A star marks what is adsorbed. Energies are electronic, with no zero-point energy unless they say so. PET-MAD ran with D3 dispersion. The slab is Mo66, with its lowest 30 atoms held, in a cell of 1.11 nm² by 22.5 Å, with a dipole correction. Its k-mesh is 2×2 shifted for structures and 3×3 for energies, which are extrapolated from a Gaussian smearing of 0.2 eV. Each energy had a search for lower electronic states. rev-vdW-DF2's also tested for a magnet, and the other methods have spin only where it found one. In a bond or a structure the slab's atoms are marked (s) and the layer's (l), and z is from the slab's highest atom under the layer alone. Atoms count as bonded within 1.22 times the sum of their covalent radii plus 0.1 Å, and hollows of different stacking aren't told apart. Wavenumbers are with the slab held still, so by the reduced mass the stretch of a bond to one of its atoms is too low, by up to about half where that atom is much the lighter. The layer is held still too, so the stretch of a heavy atom's bond to one of its light atoms can be several times too low. The layer's copies are spectators, and whatever the equation names is added to them. Every structure has that same count, which stay whole on the slab but are arranged anew, and its energy is taken against the layer alone, as its own search arranged it, which needn't be the lowest way. What is added can squeeze the spectators into the rest of a small cell, which can cost more than on a wide face at this coverage. Only a metal atom that is added, bare or in a complex, may bond to spectators, and not if one of its ligands is their like. Any other bond to one counts as another species, and so as another step. Whether such a layer would form, or last at a process's temperature, isn't tested here.", "the_layer_alone_in_rev-vdW-DF2": {"copies_by_their_bonds": {"Cl to 3 Mo": 6, "Cl to 2 Mo": 4}}, "known_errors": ["Against 9 binding energies of H, O and small molecules on Ru, Rh and Ir, derived from measurements, the mean absolute error was 0.33 eV (29% of the mean size) in rev-vdW-DF2, 0.49 (43%) in r²SCAN+rVV10, 0.33 (29%) in optB88-vdW and 0.29 (25%) in RPBE. In rev-vdW-DF2, all of them were too strong. RPBE's error is mostly that of NH₃ and two alkanes, which it binds too weakly or not at all. In rev-vdW-DF2, 7 differences between them of over 0.2 eV (0.61 on average) were 25% off, and 100% had the right sign. So rev-vdW-DF2 missed our pass mark (0.2 eV and 25%, with differences under 50% off and 85% right in sign). Trends between faces are barely tested. No measured case had a halogen, a precursor or a large ligand, or was on Mo or a compound.", "That check is of clean faces. Among spectators only two values were checked, water's binding among O on Ru and CO's barrier to burning among O on Rh (with 0.44 of a layer, against the measured 0.5), and the mean absolute error was 0.18 eV (20% of the mean size) in rev-vdW-DF2, 0.33 (37%) in r²SCAN+rVV10, 0.18 (21%) in optB88-vdW and 0.27 (30%) in RPBE. These are too few for a pass.", "A lower arrangement may exist. A fragment that is no step's reactant has seldom had such a start.", "Of 161 random states and tops on covered faces, a search twice as long from another seed found one lower by over 0.1 eV for 29 (18%), by 1.12 eV at most, and only a higher one for 25. It found one for 1 of the 2 that had none.", "In 14 random cases with no spin in the narrower cells, VASP's r²SCAN+rVV10 gave the saddles' heights over their two ends within 0.008 eV of this program's on average (1.0% of their mean size), and 0.04 eV at worst."], "search": "The learned potential PET-MAD relaxed 56 starts, and then 32 changes to the lowest. Another learned potential relaxed the lowest again. DFT relaxed 5 of the proposed structures.", "reaction": "0.5 H2(g) → H*", "its_energy_eV": {"covered": {"rev-vdW-DF2": -0.44, "r²SCAN+rVV10": -0.53, "optB88-vdW": -0.38, "RPBE": -0.26, "range": "0.27 eV, 67% of their mean size (0.15 eV without RPBE)", "signs": "agree"}, "clean": {"rev-vdW-DF2": -0.77, "r²SCAN+rVV10": -0.9, "optB88-vdW": -0.75, "RPBE": -0.69}}, "rise_from_the_clean_face_eV": {"rev-vdW-DF2": 0.33, "r²SCAN+rVV10": 0.36, "optB88-vdW": 0.37, "RPBE": 0.42, "range": "0.09 eV, 24% of their mean size (0.04 eV without RPBE)", "signs": "agree"}, "in_rev-vdW-DF2": {"bonded": "H to 3 Mo", "bonded_on_the_clean_face": "H to 2 Mo", "bonds_to_the_slab_Å": {"H1–Mo(s)": [1.88, 1.97, 1.99]}, "bader_charge_e": -0.39, "work_function_eV": {"the_layer_alone": 5.02, "with_it": 5.03}, "wavenumbers_cm-1": "893 982 1323", "to_the_nearest_spectators_Å": ["H1–Cl(l) 2.71", "H1–Cl(l) 2.77", "H1–Cl(l) 3.13"], "structure_Å": "H1 0.00 0.00 -0.33; Mo(s) -1.13 -0.71 -1.80; Mo(s) 1.87 0.03 -0.96; Mo(s) -0.13 1.74 -1.03; Cl(l) 1.77 -1.82 0.62; Cl(l) -1.84 1.78 0.73; Cl(l) -1.66 -1.68 1.72"}, "run_times": ["a search for a fragment's layers with the learned potential PET-MAD (84 atoms): 1,745 s on 16 vCPUs (AMD EPYC).", "anneals by molecular dynamics, and relaxations with a learned potential, and not DFT (76 atoms): 95 s on one shared H100.", "relaxations with a learned potential, and not DFT, 2 runs (76 to 77 atoms): 1 to 2 s each on one shared H100.", "rev-vdW-DF2 relaxation of a slab in our DFT code, 10 runs (76 to 77 atoms): 51 to 244 s each on 16 vCPUs (AMD EPYC, Intel Xeon).", "rev-vdW-DF2 single point on a slab in our DFT code, with a search for lower electronic states, 4 runs (76 to 77 atoms): 60 to 867 s each on 16 vCPUs (AMD EPYC, Intel Xeon).", "a search for a fragment's poses with the learned potential PET-MAD (67 atoms): 62 s on 16 vCPUs (AMD EPYC).", "a search for a fragment's poses among spectators with the learned potential PET-MAD (77 atoms): 271 s on 16 vCPUs (Intel Xeon).", "r²SCAN+rVV10 single point on a slab in our DFT code, with a search for lower electronic states, 2 runs (76 to 77 atoms): 201 to 359 s each on 16 vCPUs (AMD EPYC, Intel Xeon).", "optB88-vdW single point on a slab in our DFT code, with a search for lower electronic states, 2 runs (76 to 77 atoms): 141 to 154 s each on 16 vCPUs (Intel Xeon).", "RPBE single point on a slab in our DFT code, with a search for lower electronic states, 2 runs (76 to 77 atoms): 39 to 128 s each on 16 vCPUs (AMD EPYC, Intel Xeon).", "rev-vdW-DF2 force constants of an adsorbate by finite differences in our DFT code (77 atoms): 79 s on 16 vCPUs (AMD EPYC)."]}